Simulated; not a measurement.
{"formula": "Na6OTe2", "space_group": "P-3m1", "property": "spin–orbit splittings at the band edges", "method": {"name": "r²SCAN with spin–orbit coupling", "program": "dft", "known_error": "In our tests on 11 semiconductors with no atom heavier than tellurium, r²SCAN's split-off energies were typically 5% under the measured ones (in Carrier and Wei, arXiv:cond-mat/0403409), while its gaps are usually too narrow, and its spin splittings have had only one test against measurement (Sakano et al., arXiv:1205.3005)."}, "notes": ["The bands, and so the gap, were made self-consistent with spin–orbit coupling, with no atom moved.", "The crystal has an inversion, which with time reversal keeps every level twofold, so no band's spins are split.", "The remaining notes are on the crystal's structure and ground state.", "The gap in r²SCAN is typically 20 to 30% too narrow, by our tests.", "With spin–orbit coupling a gap in r²SCAN is usually too narrow, so it needn't be nearer the real one than the gap without."], "structure": {"cell": {"a": 6.813, "c": 5.204}, "sites": [["Na", "6i", 0.1665, 0.8335, 0.2185], ["O", "1a", 0, 0, 0], ["Te", "2d", "1/3", "2/3", 0.7217]], "relaxed_in": "r²SCAN", "starting_structure": "a calculated one from the Alexandria database"}, "values": {"r²SCAN_gap_without_the_coupling_eV": 2.01, "r²SCAN_gap_with_the_coupling_eV": 1.91, "valence_top_at": "Γ", "conduction_bottom_at": "Γ", "valence_spin_splitting_meV": 0, "valence_spin_splitting_coefficient_α_eV_Å": 0, "conduction_spin_splitting_meV": 0, "conduction_spin_splitting_coefficient_α_eV_Å": 0}, "ground_state": {"method": "r²SCAN", "program": "dft", "energy_above_hull_meV_per_atom": 22, "magnetic_order": "none"}, "notes_on_the_results": {"notes": ["Without the coupling, neither edge is a threefold level that lies clear of the other bands, so no split-off energy is given."]}, "run_times": {"this_property": ["r²SCAN+SOC single point with band energies (9 atoms, 60 k-points, with a search for the band edges over many further k-points): 6 s on 16 vCPUs (Intel Xeon)."]}}